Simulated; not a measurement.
{"formula": "CoSnF4", "space_group": "P-1", "property": "altermagnetism and spin splitting", "method": {"name": "r²SCAN+U (U = 2.3 eV on Co)", "program": "dft", "known_error": "Its classing of a given order agreed with a second analysis for all 137 antiferromagnets in our tests, so it is as sure as the calculated order and structure."}, "notes": ["The values leave out spin–orbit coupling.", "The remaining notes are on the crystal's structure and ground state.", "In our tests on five chlorides and bromides, the gap in r²SCAN with a U was up to 1.5 eV too narrow. We have tested no fluoride, whose gap may be several eV too narrow.", "r²SCAN+U can choose the wrong magnetic order, or give one to a crystal that really has none."], "values": {"is_altermagnet": false, "largest_spin_moment_within_a_sphere_μB": 2.64}, "structure": {"cell": {"a": 5.039, "b": 5.478, "c": 6.694, "alpha": 72.63, "beta": 70.98, "gamma": 90.05}, "sites": [["Co", "1a", 0, 0, 0], ["Co", "1e", 0.5, 0.5, 0], ["Sn", "2i", 0.2304, 0.7338, 0.5675], ["F", "2i", 0.0199, 0.976, 0.3088], ["F", "2i", 0.1814, 0.4549, 0.3034], ["F", "2i", 0.2385, 0.3499, 0.8739], ["F", "2i", 0.3431, 0.8256, 0.8752]], "relaxed_in": "r²SCAN+U (U = 2.3 eV on Co)", "starting_structure": "a calculated one from the Alexandria database"}, "ground_state": {"method": "r²SCAN+U", "program": "dft", "energy_above_hull_meV_per_atom": 24, "magnetic_order": "antiferromagnetic"}, "notes_on_the_results": {"notes": ["In the calculated order, spins are opposed in all of the Co1–Co2 pairs at 3.72 Å and in none of the Co1–Co1 pairs at 5.04 Å. An element's sites are numbered as they come in the structure. The real crystal's pattern can be another.", "It isn't an altermagnet, since a translation takes one spin's atoms to the other's, which makes the two spins' bands the same at every k-point. None of the orders that were searched is one."]}}